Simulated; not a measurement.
{"material": "β-AlIn₀.₅Ga₀.₅O₃/β-In₀.₂₅Ga₁.₇₅O₃ on β-Ga₂O₃(010)", "family": "junctions of β-Ga₂O₃'s alloys", "design": {"substrate": "beta-Ga2O3", "face": "010", "first": "beta-AlIn0.5Ga0.5O3", "second": "beta-In0.25Ga1.75O3"}, "junction": "β-AlIn₀.₅Ga₀.₅O₃/β-In₀.₂₅Ga₁.₇₅O₃ on β-Ga₂O₃(010)", "structure": "β-gallia", "substrate": "β-Ga₂O₃", "face": "(010)", "method": {"program": "dft", "version": "0.2.0 for most permittivities and relaxations of superlattices", "settings": "PAW at 520 eV. Each layer is relaxed in r²SCAN as a strained bulk crystal. Its band edges are those of a dielectric-dependent hybrid, which is PBE0 with its share of exact exchange set once to the inverse of the layer's electronic permittivity in r²SCAN. r²SCAN adds the shifts from a finer k-mesh and from spin–orbit coupling. The potentials at the atoms of an r²SCAN superlattice line up the two layers, whose middles are held while the interfaces relax, and the barriers are the mean of its two interfaces'."}, "check_against_measurements": {"summary": "The barrier for electrons was compared with 10 measured junctions of β-(Al,Ga)₂O₃ on β-Ga₂O₃ (Bhuiyan et al., 2020, 2021 and 2023; Wakabayashi et al., 2018), each a valence offset from photoemission plus measured gaps, with up to 52% Al, which was rounded to eighths. Its mean error was 0.07 eV in a value and 0.12 eV in a change between two junctions, but nine of the ten come from one laboratory and are uncertain by 0.15 to 0.2 eV, and four are on (100), which isn't offered here since its calculated value depends by up to 0.2 eV on where the alloy's cell is cut. The barrier for holes, on which the type of alignment rests, failed its check, and the face's effect, alloys with In or more Al, other substrates and the gaps are unchecked.", "properties": {"barrier for electrons": {"bar": "met", "least_change_taken_as_resolved": "0.2 eV"}}, "failed": {"barrier for holes": "an error in a change of 0.133 eV, against a bar of 0.06 and 0.125 for predicting no change"}}, "warnings": "An alloy is one small ordered cell, the interfaces are undoped, and the atoms don't vibrate. Whether a layer could be grown, or would relax its strain, separate or take another structure, is untested.", "definitions": "The barrier for electrons is the second layer's conduction edge less the first's, and that for holes is the first's valence edge less the second's. Of the four methods, the last is the result, and the only one that the check against measurements speaks of. The substrate only sets the lattice in the plane. Strain is positive under tension, against a lattice that in an alloy is interpolated linearly between calculated ones.", "barriers_from_the_first_layer_into_the_second_eV": {"r²SCAN": {"electrons": -0.244, "holes": 0.162}, "HSE06": {"electrons": -0.168, "holes": 0.16}, "dielectric-dependent hybrid": {"electrons": -0.261, "holes": -0.031}, "that hybrid with spin–orbit coupling": {"electrons": -0.261, "holes": -0.031}}, "calculated_alignment": "between straddling and staggered, as one barrier is under 0.1 eV", "layers": [{"material": "β-AlIn₀.₅Ga₀.₅O₃", "is_an_ordered_model_of_an_alloy": true, "strains_along_the_cell_vectors_in_the_plane_percent": [-0.17, -1.14], "principal_strains_in_the_plane_percent": [-1.73, 0.08], "strain_along_the_growth_percent": 0.96, "mean_bonds_A": {"In–O": 2.13, "Al–O": 1.974, "Al–O in tetrahedra": 1.788, "Ga–O in tetrahedra": 1.831}, "electronic_permittivity_r2scan": 3.44, "share_of_exact_exchange": 0.291, "orbitals_of_the_edges_r2scan": {"valence": {"O 2p": 0.969, "Al 3p": 0.019}, "conduction": {"O 2s": 0.266, "O 2p": 0.131, "In 5s": 0.223, "In 5p": 0.022, "Al 3s": 0.105, "Al 3p": 0.01, "Ga 4s": 0.237, "Ga 4p": 0.007}}, "gap_eV": {"r²SCAN": 2.948, "HSE06": 4.006, "dielectric-dependent hybrid": 5.136, "that hybrid with spin–orbit coupling": 5.138}, "structure_before_relaxing_A": {"symbols": ["O", "O", "O", "O", "O", "O", "O", "O", "O", "O", "O", "O", "In", "In", "Al", "Al", "Al", "Al", "Ga", "Ga"], "cell": [[5.809, 0.0, 0.0], [-2.925066, 11.899769, 0.0], [0.0, 0.0, 3.083412]], "positions": [[0.156354, 1.963462, 0.0], [2.764431, 2.05866, 0.0], [0.04208, 5.902285, 0.0], [2.841854, 5.997484, 0.0], [0.119503, 9.841109, 0.0], [2.72758, 9.936307, 0.0], [4.304387, 0.047599, 1.541706], [1.582036, 3.891225, 1.541706], [4.190113, 3.986423, 1.541706], [-1.306179, 7.913346, 1.541706], [1.301898, 8.008545, 1.541706], [-1.420453, 11.85217, 1.541706], [2.990452, 4.045922, 0.0], [-0.106518, 7.853848, 0.0], [1.356015, 1.903963, 1.541706], [1.527919, 9.995806, 1.541706], [4.354899, 1.070979, 0.0], [-1.470965, 10.82879, 0.0], [-0.008432, 4.878905, 1.541706], [2.892366, 7.020864, 1.541706]]}, "structure_after_relaxing_A": {"symbols": ["O", "O", "O", "O", "O", "O", "O", "O", "O", "O", "O", "O", "In", "In", "Al", "Al", "Al", "Al", "Ga", "Ga"], "cell": [[5.809, 0.0, 0.0], [-2.925066, 11.899769, 0.0], [0.0, 0.0, 3.097557]], "positions": [[0.161857, 1.731198, -0.0], [2.725198, 1.808885, 0.0], [0.069873, 5.792315, -0.0], [2.814061, 6.107454, 0.0], [0.158736, 10.090884, 0.0], [2.722077, 10.168571, 0.0], [4.331696, 0.122377, 1.548778], [1.455444, 3.647594, 1.548778], [4.300313, 3.839782, 1.548778], [-1.416379, 8.059987, 1.548778], [1.42849, 8.252175, 1.548778], [-1.447762, 11.777393, 1.548778], [2.933658, 3.960176, -0.0], [-0.049723, 7.939593, 0.0], [1.29418, 1.700767, 1.548778], [1.589755, 10.199002, 1.548778], [4.345031, 0.993304, 0.0], [-1.461097, 10.906465, -0.0], [0.009934, 4.787924, 1.548778], [2.874, 7.111845, 1.548778]]}}, {"material": "β-In₀.₂₅Ga₁.₇₅O₃", "is_an_ordered_model_of_an_alloy": true, "strains_along_the_cell_vectors_in_the_plane_percent": [-0.89, -1.46], "principal_strains_in_the_plane_percent": [-1.8, -0.75], "strain_along_the_growth_percent": 0.91, "mean_bonds_A": {"In–O": 2.131, "Ga–O": 2.003, "Ga–O in tetrahedra": 1.841}, "electronic_permittivity_r2scan": 3.8, "share_of_exact_exchange": 0.263, "orbitals_of_the_edges_r2scan": {"valence": {"O 2p": 0.984, "Ga 3d": 0.012}, "conduction": {"O 2s": 0.313, "O 2p": 0.016, "In 5s": 0.104, "Ga 4s": 0.558, "Ga 4p": 0.008}}, "gap_eV": {"r²SCAN": 2.866, "HSE06": 3.999, "dielectric-dependent hybrid": 4.845, "that hybrid with spin–orbit coupling": 4.846}, "structure_before_relaxing_A": {"symbols": ["O", "O", "O", "O", "O", "O", "O", "O", "O", "O", "O", "O", "In", "Ga", "Ga", "Ga", "Ga", "Ga", "Ga", "Ga"], "cell": [[5.809, 0.0, 0.0], [-2.925066, 11.899769, 0.0], [0.0, 0.0, 3.109887]], "positions": [[0.156354, 1.963462, 0.0], [2.764431, 2.05866, 0.0], [0.04208, 5.902285, 0.0], [2.841854, 5.997484, 0.0], [0.119503, 9.841109, 0.0], [2.72758, 9.936307, 0.0], [4.304387, 0.047599, 1.554943], [1.582036, 3.891225, 1.554943], [4.190113, 3.986423, 1.554943], [-1.306179, 7.913346, 1.554943], [1.301898, 8.008545, 1.554943], [-1.420453, 11.85217, 1.554943], [2.990452, 4.045922, 0.0], [-0.106518, 7.853848, 0.0], [1.356015, 1.903963, 1.554943], [1.527919, 9.995806, 1.554943], [4.354899, 1.070979, 0.0], [-1.470965, 10.82879, 0.0], [-0.008432, 4.878905, 1.554943], [2.892366, 7.020864, 1.554943]]}, "structure_after_relaxing_A": {"symbols": ["O", "O", "O", "O", "O", "O", "O", "O", "O", "O", "O", "O", "In", "Ga", "Ga", "Ga", "Ga", "Ga", "Ga", "Ga"], "cell": [[5.809, 0.0, 0.0], [-2.925066, 11.899769, 0.0], [0.0, 0.0, 3.114015]], "positions": [[0.124388, 1.845906, 0.0], [2.699925, 1.914198, 0.0], [0.081473, 5.960516, -0.0], [2.884806, 6.1848, -0.0], [0.124481, 9.860143, -0.0], [2.716073, 9.915965, 0.0], [4.298058, 0.012219, 1.557008], [1.491757, 3.828511, 1.557008], [4.354042, 3.953221, 1.557008], [-1.255547, 7.968567, 1.557008], [1.29488, 8.059449, 1.557008], [-1.4658, 11.780909, 1.557008], [2.986466, 4.070566, -0.0], [-0.081876, 7.893461, -0.0], [1.287049, 1.800405, 1.557008], [1.520232, 10.016515, 1.557008], [4.311477, 0.996902, 0.0], [-1.484358, 10.798468, 0.0], [0.034155, 4.96661, 1.557008], [2.917659, 7.170362, 1.557008]]}}], "superlattice": {"thicknesses_A": {"β-AlIn₀.₅Ga₀.₅O₃": 10.8, "β-In₀.₂₅Ga₁.₇₅O₃": 10.9}, "atoms_held": [2, 5, 9, 12, 16, 19, 22, 25, 29, 32, 36, 39, 44, 47, 50, 53, 58, 61, 64, 67, 71, 74, 78, 81, 85, 88, 93, 96, 100, 103, 107, 110, 113, 116, 121, 124, 127, 130, 135, 138], "structure_before_relaxing_A": {"symbols": ["O", "O", "O", "O", "O", "O", "O", "O", "O", "O", "O", "O", "O", "O", "O", "O", "O", "O", "O", "O", "O", "O", "O", "O", "O", "O", "O", "O", "O", "O", "O", "O", "O", "O", "O", "O", "O", "O", "O", "O", "O", "O", "In", "In", "In", "In", "In", "In", "In", "Al", "Al", "Al", "Al", "Al", "Al", "Al", "Al", "Al", "Al", "Al", "Al", "Al", "Al", "Ga", "Ga", "Ga", "Ga", "Ga", "Ga", "Ga", "O", "O", "O", "O", "O", "O", "O", "O", "O", "O", "O", "O", "O", "O", "O", "O", "O", "O", "O", "O", "O", "O", "O", "O", "O", "O", "O", "O", "O", "O", "O", "O", "O", "O", "O", "O", "O", "O", "O", "O", "O", "O", "In", "In", "In", "Ga", "Ga", "Ga", "Ga", "Ga", "Ga", "Ga", "Ga", "Ga", "Ga", "Ga", "Ga", "Ga", "Ga", "Ga", "Ga", "Ga", "Ga", "Ga", "Ga", "Ga", "Ga", "Ga", "Ga", "Ga"], "cell": [[5.809, 0.0, 0.0], [-2.925066, 11.899769, 0.0], [0.0, 0.0, 21.740502]], "positions": [[0.161857, 1.731198, 0.0], [0.161857, 1.731198, 3.097557], [0.161857, 1.731198, 6.195114], [0.161857, 1.731198, 9.292671], [2.725198, 1.808885, 3.097557], [2.725198, 1.808885, 6.195114], [2.725198, 1.808885, 9.292671], [0.069873, 5.792315, 0.0], [0.069873, 5.792315, 3.097557], [0.069873, 5.792315, 6.195114], [0.069873, 5.792315, 9.292671], [2.814061, 6.107454, 3.097557], [2.814061, 6.107454, 6.195114], [2.814061, 6.107454, 9.292671], [0.158736, 10.090884, 0.0], [0.158736, 10.090884, 3.097557], [0.158736, 10.090884, 6.195114], [0.158736, 10.090884, 9.292671], [2.722077, 10.168571, 3.097557], [2.722077, 10.168571, 6.195114], [2.722077, 10.168571, 9.292671], [4.331696, 0.122377, 1.548778], [4.331696, 0.122377, 4.646335], [4.331696, 0.122377, 7.743892], [1.455444, 3.647594, 1.548778], [1.455444, 3.647594, 4.646335], [1.455444, 3.647594, 7.743892], [1.455444, 3.647594, 10.841449], [4.300313, 3.839782, 1.548778], [4.300313, 3.839782, 4.646335], [4.300313, 3.839782, 7.743892], [-1.416379, 8.059987, 1.548778], [-1.416379, 8.059987, 4.646335], [-1.416379, 8.059987, 7.743892], [-1.416379, 8.059987, 10.841449], [1.42849, 8.252175, 1.548778], [1.42849, 8.252175, 4.646335], [1.42849, 8.252175, 7.743892], [-1.447762, 11.777393, 1.548778], [-1.447762, 11.777393, 4.646335], [-1.447762, 11.777393, 7.743892], [-1.447762, 11.777393, 10.841449], [2.933658, 3.960176, 0.0], [2.933658, 3.960176, 3.097557], [2.933658, 3.960176, 6.195114], [2.933658, 3.960176, 9.292671], [-0.049723, 7.939593, 3.097557], [-0.049723, 7.939593, 6.195114], [-0.049723, 7.939593, 9.292671], [1.29418, 1.700767, 1.548778], [1.29418, 1.700767, 4.646335], [1.29418, 1.700767, 7.743892], [1.589755, 10.199002, 1.548778], [1.589755, 10.199002, 4.646335], [1.589755, 10.199002, 7.743892], [1.589755, 10.199002, 10.841449], [4.345031, 0.993304, 0.0], [4.345031, 0.993304, 3.097557], [4.345031, 0.993304, 6.195114], [4.345031, 0.993304, 9.292671], [-1.461097, 10.906465, 3.097557], [-1.461097, 10.906465, 6.195114], [-1.461097, 10.906465, 9.292671], [0.009934, 4.787924, 1.548778], [0.009934, 4.787924, 4.646335], [0.009934, 4.787924, 7.743892], [2.874, 7.111845, 1.548778], [2.874, 7.111845, 4.646335], [2.874, 7.111845, 7.743892], [2.874, 7.111845, 10.841449], [0.124388, 1.845906, 12.398457], [0.124388, 1.845906, 15.512472], [0.124388, 1.845906, 18.626487], [2.699925, 1.914198, 12.398457], [2.699925, 1.914198, 15.512472], [2.699925, 1.914198, 18.626487], [2.699925, 1.914198, -0.0], [0.081473, 5.960516, 12.398457], [0.081473, 5.960516, 15.512472], [0.081473, 5.960516, 18.626487], [2.884806, 6.1848, 12.398457], [2.884806, 6.1848, 15.512472], [2.884806, 6.1848, 18.626487], [2.884806, 6.1848, -0.0], [0.124481, 9.860143, 12.398457], [0.124481, 9.860143, 15.512472], [0.124481, 9.860143, 18.626487], [2.716073, 9.915965, 12.398457], [2.716073, 9.915965, 15.512472], [2.716073, 9.915965, 18.626487], [2.716073, 9.915965, -0.0], [4.298058, 0.012219, 10.84145], [4.298058, 0.012219, 13.955465], [4.298058, 0.012219, 17.06948], [4.298058, 0.012219, 20.183495], [1.491757, 3.828511, 13.955465], [1.491757, 3.828511, 17.06948], [1.491757, 3.828511, 20.183495], [4.354042, 3.953221, 10.84145], [4.354042, 3.953221, 13.955465], [4.354042, 3.953221, 17.06948], [4.354042, 3.953221, 20.183495], [-1.255547, 7.968567, 13.955465], [-1.255547, 7.968567, 17.06948], [-1.255547, 7.968567, 20.183495], [1.29488, 8.059449, 10.84145], [1.29488, 8.059449, 13.955465], [1.29488, 8.059449, 17.06948], [1.29488, 8.059449, 20.183495], [-1.4658, 11.780909, 13.955465], [-1.4658, 11.780909, 17.06948], [-1.4658, 11.780909, 20.183495], [2.986466, 4.070566, 12.398457], [2.986466, 4.070566, 15.512472], [2.986466, 4.070566, 18.626487], [-0.081876, 7.893461, 12.398457], [-0.081876, 7.893461, 15.512472], [-0.081876, 7.893461, 18.626487], [-0.081876, 7.893461, -0.0], [1.287049, 1.800405, 10.84145], [1.287049, 1.800405, 13.955465], [1.287049, 1.800405, 17.06948], [1.287049, 1.800405, 20.183495], [1.520232, 10.016515, 13.955465], [1.520232, 10.016515, 17.06948], [1.520232, 10.016515, 20.183495], [4.311477, 0.996902, 12.398457], [4.311477, 0.996902, 15.512472], [4.311477, 0.996902, 18.626487], [-1.484358, 10.798468, 12.398457], [-1.484358, 10.798468, 15.512472], [-1.484358, 10.798468, 18.626487], [-1.484358, 10.798468, -0.0], [0.034155, 4.96661, 10.84145], [0.034155, 4.96661, 13.955465], [0.034155, 4.96661, 17.06948], [0.034155, 4.96661, 20.183495], [2.917659, 7.170362, 13.955465], [2.917659, 7.170362, 17.06948], [2.917659, 7.170362, 20.183495]]}, "structure_after_relaxing_A": {"symbols": ["O", "O", "O", "O", "O", "O", "O", "O", "O", "O", "O", "O", "O", "O", "O", "O", "O", "O", "O", "O", "O", "O", "O", "O", "O", "O", "O", "O", "O", "O", "O", "O", "O", "O", "O", "O", "O", "O", "O", "O", "O", "O", "In", "In", "In", "In", "In", "In", "In", "Al", "Al", "Al", "Al", "Al", "Al", "Al", "Al", "Al", "Al", "Al", "Al", "Al", "Al", "Ga", "Ga", "Ga", "Ga", "Ga", "Ga", "Ga", "O", "O", "O", "O", "O", "O", "O", "O", "O", "O", "O", "O", "O", "O", "O", "O", "O", "O", "O", "O", "O", "O", "O", "O", "O", "O", "O", "O", "O", "O", "O", "O", "O", "O", "O", "O", "O", "O", "O", "O", "O", "O", "In", "In", "In", "Ga", "Ga", "Ga", "Ga", "Ga", "Ga", "Ga", "Ga", "Ga", "Ga", "Ga", "Ga", "Ga", "Ga", "Ga", "Ga", "Ga", "Ga", "Ga", "Ga", "Ga", "Ga", "Ga", "Ga", "Ga"], "cell": [[5.809, 0.0, 0.0], [-2.925066, 11.899769, 0.0], [0.0, 0.0, 21.740502]], "positions": [[0.128466, 1.757498, 0.079737], [0.155539, 1.7394, 3.108143], [0.161857, 1.731198, 6.195114], [0.120169, 1.761324, 9.218704], [2.731638, 1.835104, 3.090806], [2.725198, 1.808885, 6.195114], [2.738855, 1.846659, 9.241282], [0.093895, 5.953368, 0.016364], [0.109959, 5.798903, 3.115217], [0.069873, 5.792315, 6.195114], [0.095225, 5.800919, 9.273262], [2.869183, 6.159611, 3.062016], [2.814061, 6.107454, 6.195114], [2.867821, 6.169655, 9.331228], [0.151837, 9.913653, 0.04213], [0.150497, 10.064622, 3.088525], [0.158736, 10.090884, 6.195114], [0.144728, 10.048947, 9.300311], [2.722866, 10.123743, 3.100118], [2.722077, 10.168571, 6.195114], [2.717211, 10.094148, 9.280064], [4.315274, 0.071228, 1.564348], [4.331696, 0.122377, 4.646335], [4.32138, 0.092455, 7.730902], [1.467281, 3.697194, 1.541313], [1.455444, 3.647594, 4.646335], [1.469407, 3.660959, 7.745254], [1.48319, 3.767727, 10.848968], [4.330139, 3.909925, 1.550391], [4.300313, 3.839782, 4.646335], [4.297341, 3.859111, 7.743029], [-1.318576, 8.006419, 1.382092], [-1.416379, 8.059987, 4.646335], [-1.412415, 8.072589, 7.760808], [-1.328372, 8.013327, 11.017814], [1.375746, 8.187985, 1.476677], [1.42849, 8.252175, 4.646335], [1.409653, 8.23963, 7.753399], [-1.441847, 11.809248, 1.607659], [-1.447762, 11.777393, 4.646335], [-1.450878, 11.773737, 7.744997], [-1.452086, 11.762593, 10.785031], [2.97897, 4.002402, -0.011165], [2.94245, 4.005228, 3.088888], [2.933658, 3.960176, 6.195114], [2.954517, 4.015976, 9.304408], [-0.069279, 7.913561, 3.055964], [-0.049723, 7.939593, 6.195114], [-0.078034, 7.906416, 9.34557], [1.311015, 1.740953, 1.585419], [1.29418, 1.700767, 4.646335], [1.310312, 1.713329, 7.724839], [1.540063, 10.128213, 1.583983], [1.589755, 10.199002, 4.646335], [1.580556, 10.166649, 7.725426], [1.535619, 10.113239, 10.7979], [4.332796, 0.987947, 0.048295], [4.341283, 0.995948, 3.095804], [4.345031, 0.993304, 6.195114], [4.325684, 0.98685, 9.256868], [-1.469823, 10.886936, 3.115165], [-1.461097, 10.906465, 6.195114], [-1.477905, 10.86025, 9.262364], [0.036666, 4.870349, 1.520847], [0.009934, 4.787924, 4.646335], [0.017101, 4.786789, 7.739792], [2.899343, 7.149617, 1.484672], [2.874, 7.111845, 4.646335], [2.872679, 7.123281, 7.749332], [2.893009, 7.15302, 10.90807], [0.128155, 1.823407, 12.379938], [0.124388, 1.845906, 15.512472], [0.126964, 1.829741, 18.638571], [2.695045, 1.880209, 12.402083], [2.699925, 1.914198, 15.512472], [2.69877, 1.906044, 18.627598], [2.746443, 1.849948, 0.058266], [0.079407, 5.963733, 12.384724], [0.081473, 5.960516, 15.512472], [0.090851, 5.964705, 18.630955], [2.850917, 6.135534, 12.433275], [2.884806, 6.1848, 15.512472], [2.882005, 6.171822, 18.618344], [2.856229, 6.124963, -0.03878], [0.147235, 9.912774, 12.358393], [0.124481, 9.860143, 15.512472], [0.130595, 9.872769, 18.638507], [2.67301, 10.032781, 12.329118], [2.716073, 9.915965, 15.512472], [2.707097, 9.945492, 18.647946], [2.69003, 10.034045, 0.071999], [4.314719, 0.05181, 10.774083], [4.29524, 0.02764, 13.952658], [4.298058, 0.012219, 17.06948], [4.308701, 0.077937, 20.256724], [1.484059, 3.818441, 13.959945], [1.491757, 3.828511, 17.06948], [1.477967, 3.793475, 20.19491], [4.333254, 3.89857, 10.853018], [4.359044, 3.95498, 13.959452], [4.354042, 3.953221, 17.06948], [4.362839, 3.943272, 20.18179], [-1.259372, 7.980034, 13.974373], [-1.255547, 7.968567, 17.06948], [-1.253451, 7.970338, 20.159862], [1.36683, 8.184403, 10.922878], [1.308485, 8.079474, 13.945504], [1.29488, 8.059449, 17.06948], [1.316902, 8.087701, 20.194833], [-1.470626, 11.767955, 13.94902], [-1.4658, 11.780909, 17.06948], [-1.451345, 11.775107, 20.196859], [2.977493, 4.019322, 12.414108], [2.986466, 4.070566, 15.512472], [2.984493, 4.049362, 18.629249], [-0.058692, 7.936023, 12.452425], [-0.081876, 7.893461, 15.512472], [-0.074133, 7.908264, 18.617611], [-0.050837, 7.931851, -0.057329], [1.27004, 1.753698, 10.798687], [1.282395, 1.781372, 13.947651], [1.287049, 1.800405, 17.06948], [1.259221, 1.774871, 20.225575], [1.536432, 10.047159, 13.929831], [1.520232, 10.016515, 17.06948], [1.537951, 10.073066, 20.226806], [4.313262, 0.974997, 12.366979], [4.311477, 0.996902, 15.512472], [4.30833, 0.986633, 18.64671], [-1.480946, 10.815674, 12.364869], [-1.484358, 10.798468, 15.512472], [-1.481124, 10.808418, 18.633795], [-1.471027, 10.83407, 0.045733], [0.020993, 4.890955, 10.874999], [0.037504, 4.968893, 13.950935], [0.034155, 4.96661, 17.06948], [0.038083, 4.967613, 20.187078], [2.92241, 7.160626, 13.961003], [2.917659, 7.170362, 17.06948], [2.923941, 7.154537, 20.171969]]}}, "run_times": ["r²SCAN relaxation of a strained layer in the DFT code (20 atoms): 21 s on 16 vCPUs (AMD EPYC).", "r²SCAN bands and permittivity of a strained layer in the DFT code (20 atoms): 108 s on 16 vCPUs (Intel Xeon).", "r²SCAN, HSE06, dielectric-dependent hybrid and spin–orbit levels of a strained layer in the DFT code (20 atoms): 52 s on 16 vCPUs (AMD EPYC).", "r²SCAN relaxation of a strained layer in the DFT code (20 atoms): 55 s on 16 vCPUs (AMD EPYC).", "r²SCAN bands and permittivity of a strained layer in the DFT code (20 atoms): 321 s on 16 vCPUs (AMD EPYC).", "r²SCAN, HSE06, dielectric-dependent hybrid and spin–orbit levels of a strained layer in the DFT code (20 atoms): 89 s on 16 vCPUs (AMD EPYC).", "r²SCAN relaxation of the superlattice (140 atoms): 136 s on 16 vCPUs (AMD EPYC)."]}